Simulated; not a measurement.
{"material": "amorphous Hf₅₈La₃₄Sr₈ oxide", "nominal_atomic_percent": {"Hf": 21.09, "La": 12.36, "O": 63.64, "Sr": 2.91}, "how_its_cells_were_made": "The learned potential PET-MAD-S 1.6 cooled 6 melts of about 99 atoms (starting temperature 4500 K) at 98 to 99 K/ps, with its pressure corrected to DFT's, to 45% of their starting temperature, and then to 300 K in a few ps. VASP, in r²SCAN+rVV10 without spin, then relaxed each glass's atoms and volume at 0 K. Springs kept the hot anions from pairing. So fast a quench leaves more disorder than a real glass has, and the composition may really crystallise or unmix.", "cell": "Number 5 of 6. One cell's values scatter about the glass's.", "atoms_in_the_cell": {"Hf": 21, "La": 12, "O": 63, "Sr": 3}, "structure": {"method": "A learned potential's quench, last relaxed in r²SCAN+rVV10 by our DFT code.", "cubic_cell_side_angstrom": 11.442, "positions_angstrom": {"Hf": [[5.94, 10.14, 8.82], [3.05, 3.78, 0.48], [4.63, 7.69, 7.69], [1.56, 0.57, 6.07], [6.82, 8.8, 11.4], [7.02, 10.83, 2.43], [3.75, 10.84, 4.1], [10.52, 11.11, 7.89], [3.9, 8.28, 2.02], [1.19, 7.29, 0.08], [0.89, 9.73, 2.38], [7.55, 1.63, 7.34], [9.76, 10.79, 4.75], [1.69, 1.74, 9.88], [5.42, 5.4, 1.93], [1.22, 3.98, 5.82], [9.06, 5.78, 0.61], [7.82, 5.31, 3.62], [9.44, 2.42, 4.87], [4.38, 6.69, 10.67], [9.88, 5.31, 6.54]], "La": [[6.56, 8.56, 4.88], [1.94, 5.11, 8.86], [4.23, 2.07, 7.73], [1.2, 1.72, 2.59], [5.66, 2.29, 3.77], [8.87, 8.06, 8.4], [3.78, 6.01, 4.89], [4.18, 0.25, 0.64], [0.83, 8.29, 5.84], [10.1, 10.56, 11.2], [1.92, 9.72, 9.36], [6.71, 4.78, 7.29]], "O": [[4.05, 9.52, 8.34], [6.01, 2.72, 6.25], [10.91, 0.77, 6.16], [1.85, 1.74, 7.73], [6.03, 0.45, 7.95], [6.5, 8.83, 7.28], [9.6, 9.85, 6.57], [4.61, 3.4, 1.72], [0.43, 9.16, 0.3], [5.51, 7.3, 0.86], [3.11, 0.22, 9.93], [2.92, 7.56, 6.65], [0.16, 0.41, 9.63], [4.14, 8.72, 4.07], [1.34, 7.38, 9.53], [2.92, 10.15, 2.09], [7.32, 4.93, 1.54], [10.6, 7.12, 6.73], [2.53, 5.66, 11.19], [5.79, 11.05, 4.1], [3.66, 1.06, 3.0], [1.04, 10.33, 7.2], [8.2, 5.85, 5.51], [9.06, 0.89, 8.52], [5.62, 10.44, 10.77], [8.27, 0.86, 5.56], [8.23, 9.98, 3.84], [0.11, 4.4, 7.42], [3.36, 3.14, 9.8], [8.03, 3.26, 3.81], [3.06, 4.19, 6.6], [0.73, 3.47, 10.06], [3.73, 6.32, 2.55], [8.27, 7.34, 11.09], [1.63, 10.84, 4.28], [0.11, 11.34, 1.53], [10.69, 4.09, 4.88], [3.59, 0.38, 5.88], [7.78, 9.65, 9.69], [5.71, 7.92, 9.69], [8.16, 9.99, 0.98], [5.6, 9.62, 1.78], [4.22, 6.02, 8.75], [1.7, 3.89, 1.96], [9.43, 5.91, 2.64], [6.88, 3.0, 8.8], [5.66, 4.62, 3.86], [6.57, 6.9, 3.32], [11.05, 6.19, 0.46], [3.2, 8.24, 0.0], [11.03, 9.35, 3.92], [5.01, 4.94, 11.34], [8.97, 4.1, 11.11], [1.42, 5.78, 4.97], [8.79, 5.59, 8.19], [6.49, 1.14, 1.69], [10.21, 1.04, 3.65], [5.54, 6.65, 6.23], [10.54, 9.49, 9.15], [2.34, 1.83, 0.44], [1.49, 2.25, 4.88], [8.84, 3.27, 6.75], [1.63, 7.8, 2.2]], "Sr": [[6.8, 3.12, 11.31], [9.93, 3.28, 9.17], [0.34, 5.65, 2.83]]}}, "density": {"method": "The volume that VASP's r²SCAN+rVV10 gave after the learned potential's quench.", "known_error": "It was 4% from the measured density (root mean square) in 45 oxide glasses and dense films.", "g_per_cm3": 7.41}, "thermal_conductivity": {"method": "Calculated by the harmonic theory of Allen and Feldman, in r²SCAN+rVV10 without spin, by our plane-wave PAW DFT code. That relaxed the cell's atoms again at its volume, to 0.003 eV/Å, and found its force constants by perturbation theory, at 500 eV and Γ. They were interpolated to 4×4×4 wavevectors, with the long-ranged forces of the Born charges. A mode's diffusivity sums its couplings to the others by the heat flux, and we gave that sum's delta function a Gaussian's standard deviation of 0.97 meV, which is four spacings of the lower half of the modes. The modes have Bose–Einstein statistics, and the structure is frozen at every temperature. Anharmonicity, the long free paths of sound waves, any electrons' heat and a film's interfaces are left out.", "known_error": "It usually reads low, and it failed its check on films. For about 55 bulk oxide glasses at room temperature, it gave a median 0.8 of the measured value, and 0.65 to 1.1 for eight in ten. About a quarter of those were measured as diffusivities, which we multiplied by our own heat capacities. For 19 oxide and nitride films the median was 0.8 too, but that range was 0.5 to 1.6, and it predicted the changes between one laboratory's films no better than assuming none. In–Zn and In–Ga–Zn oxides read 0.45 to 0.75, and no oxide of Hf or Zr could be checked. Other temperatures are nearly unchecked, and the cold values can be much lower still, as Si₃N₄'s was at 100 K.", "at_300_k_w_per_m_k": 0.676, "along_x_y_and_z_at_300_k_w_per_m_k": [0.689, 0.687, 0.651], "by_temperature_w_per_m_k": {"100 K": 0.363, "150 K": 0.483, "200 K": 0.571, "250 K": 0.633, "300 K": 0.676, "400 K": 0.728, "500 K": 0.757, "600 K": 0.774}}, "dielectric_response": {"method": "Perturbation theory in r²SCAN+rVV10 by our DFT code, on a shifted 2×2×2 mesh, with the ions' part from the harmonic modes at Γ. One soft mode can dominate that part in a cell.", "known_error": "These weren't themselves checked against measurements. In 356 oxide cells both constants were a median 2% above those of a method in VASP, whose static constant erred by about 25% against measured oxides. That one was 1.6 to 1.8 times too high for five of nine films with much La or Zr, and only 0.4 to 0.6 of the four highest measured constants, those of Nb₂O₅, SrTa₂O₆, LaLuO₃ and a bismuth borate.", "electronic_dielectric_constant": 3.95, "static_dielectric_constant": 19.0, "mean_born_charges_e": {"Hf": 4.64, "La": 4.17, "O": -2.46, "Sr": 2.58}}, "run_times": ["r²SCAN+rVV10 relaxation, perturbation theory with a field and Allen–Feldman sums in our DFT code (99 atoms): 866 s on 16 vCPUs (AMD EPYC)."]}